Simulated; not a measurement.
{"title": "Selective deposition: H₂ [hydrogen] on what MoCp₂H₂ [bis(cyclopentadienyl)dihydridomolybdenum] leaves on β-Si₃N₄(0001) with 6.0 OH and 6.0 NH per nm²", "notation": "A star marks what is bound to the surface. Cp is cyclopentadienyl. Where an atom is called the face's, it may be the fragment's.", "series": [{"series": "Selective deposition: H₂ [hydrogen] on what MoCp₂H₂ [bis(cyclopentadienyl)dihydridomolybdenum] leaves on each surface", "what_changes": "the surface"}, {"series": "Selective deposition: H₂ [hydrogen] on what each precursor leaves on β-Si₃N₄(0001) with 6.0 OH and 6.0 NH per nm²", "what_changes": "the precursor"}, {"series": "Selective deposition: each co-reactant on what MoCp₂H₂ [bis(cyclopentadienyl)dihydridomolybdenum] leaves on β-Si₃N₄(0001) with 6.0 OH and 6.0 NH per nm²", "what_changes": "the co-reactant"}], "method": {"slab": "The slab was cut from the bulk crystal, with five atomic planes. Its lowest layers are held at the bulk's places, and their cut bonds are capped with H. Its top was annealed with the learned potential PET-MAD-S 1.6, and r²SCAN+rVV10 then chose among several forms. It carries the product of the fastest first reaction that was found, O–H* + MoCp₂H₂ → O–MoH(C₅H₅)₂* + H₂. For this record DFT relaxed all but the 60 held atoms of the slab's 171 (MoSi₄₅C₁₀H₄₆N₆₀O₉), in a periodic cell of 13.16 by 13.16 Å at 120° (1.50 nm²) that is 27.5 Å high.", "dft": "Plane-wave PAW DFT, with a cutoff of 540 eV (around which the plane waves fade out), the Γ point alone, Gaussian smearing of 0.01 eV and a dipole correction. Each gas is one molecule in a box, at the same cutoff. Structures were converged on r²SCAN+rVV10's own forces, to 0.03 eV/Å unless a doubt says otherwise, by our optimiser, in which a learned potential only chooses the next point. Each energy is then a single point with a search for lower electronic states, magnetic ones included. The values in HSE06-D3(BJ), optB88-vdW, rev-vdW-DF2 and ωB97M-V are such single points on r²SCAN+rVV10's structures, and not those methods' own minima or saddles.", "search_for_poses": "The bound state is the lowest unreacted one that the searches for reactions met, so only places near the reacting sites were tried.", "search_for_reactions": "The sorts of reaction were chosen by rule, from the molecule's groups and the face's sites. Each was searched with the potential PET-MAD (PET-MAD-S 1.6, learned from r²SCAN without spin), with D3(BJ) added, from many docked starts at a few sites of each kind, by climbing from half-made bonds and by driving them. A second search with a learned potential proposed further paths. DFT followed the likeliest paths of the likeliest sorts, going by their tops and by how firmly their products are held. A product is its own path's, and a lower one may lie at another site. A saddle has a negative curvature in DFT, and was followed down on both sides. No barrier was searched for between the gas, the bound state and a path's own start. A lower path, or another reaction altogether, may exist.", "warnings": "The optimiser's points go through the program's interface for dynamics, which can warn of a trajectory's energy whenever the search jumps to an unrelated structure. A real change of electronic state at a given structure shows against its single point, and is then listed as a doubt.", "states": "All of these are r²SCAN+rVV10's, unless a key names another method. An atom's number is its place in the cell, and a bonded neighbour is any atom within about 1.3 times the sum of the covalent radii, which at a saddle can be a mere contact. Energies count from the surface before the step, with any arriving gas far away. An imaginary wavenumber is from DFT's curvature along a direction that the optimiser's model gave, so its size is a lower limit. A slab's gap and edges are those of the whole thin slab at its k-points, surface states and underside included, so they aren't the material's own. Where a molecule has no bound empty level, its LUMO is a state of its box. The dipole is the whole cell's, and is positive where its positive end is on top. Lists of vibrations hold the other atoms still, and so can give a smaller imaginary one. Positions are those of the molecule and the atoms that hold it, with the vacuum along +z."}, "known_errors": ["This method's transition states missed our check against measurements: r²SCAN+rVV10 put 18 of 19, mostly of small molecules on silicon and metals, lower against the gas than experiments do, and was off by 0.38 eV on average (76% of their mean size, or 3.7 decades in a rate at 250 °C), and rev-vdW-DF2 by 0.30 eV (59%). A second check judged r²SCAN+rVV10's mean errors by pass marks that we fixed beforehand. Its measurements are mostly of small molecules, and its desorptions mostly of weakly bound ones, near 200 K. The 55 free-energy barriers to desorption from metals were 22% off, mostly too high, which passes, but is no better than guessing one value for all (rev-vdW-DF2 was 30% off, mostly too low, and misses). Without Au and Ag r²SCAN+rVV10's error is 32%, which would miss. The 31 on bare oxides and graphite were 18% off, which passes (rev-vdW-DF2 was 29% off, and misses). The 20 prefactors of desorption were 1.5 decades off, mostly too high, which only just passes, but is no better than guessing one value for all. The 16 free-energy barriers to a first reaction on metals were 26% off, mostly too low, which misses (rev-vdW-DF2 was 26% off, mostly too low, and misses). The 14 free-energy barriers to a layer's decomposition on metals were 51% off, mostly too high, which misses, and is no better than guessing one value for all (rev-vdW-DF2 was 50% off, and misses). The worst was four times too high, in a perfect layer that left its fragments no free site, and 3 more layers gave no value. The 10 chances that a precursor reacts at a collision were 4.2 decades off, too high in 8, which misses, and is no better than guessing one value for all (rev-vdW-DF2 was 4.0 decades off, too high in 8, and misses). About half of those references are our estimates from the dose that saturates a face, whereas the calculation is for its best site. The 12 chances that H₂ or CH₄ reacts at a collision with a metal were 1.6 decades off, too high in 12, which passes (rev-vdW-DF2 was 1.0 decades off, too high in 10, and passes). The 43 full layers' densities were 27% off, which misses. On metals the outcome was right for 42 of 43 molecules that react on heating, and 18 of 27 that leave whole, which misses. Another 5 of its slowest cases hadn't ended. No rate was checked for a precursor of Mo, Ru or Hf, on a native oxide, or for any precursor on a layer.", "In r²SCAN+rVV10, 39 bound states moved by 0.02 eV on average (1% of the binding), and by 0.2 eV at most. The tops of 34 fastest reactions moved by 0.11 eV (11% of the barrier): four were lower by 0.1 to 0.5 eV, and three were higher, the worst by 0.8 and 1.2 eV. Once a slower reaction's top fell by 0.5 eV, which made it the fastest. Both searches share their potentials and their rules for sites, so they can miss the same path.", "Outside the rates, energies are electronic ones, extrapolated to no smearing, with no zero-point, thermal or entropy terms and no spin–orbit coupling. They hold for this slab and coverage, and the slab's size wasn't varied for this case.", "The face is one ideal slab, without steps, defects or impurities other than any that its description names, and it carries one such molecule in each cell.", "These are calculated steps on ideal slabs, and no forecast of whether or where a film grows, even where the methods agree. A rule that we built on such steps called 22 of 50 published cases of selective deposition rightly (44%), where always saying “no selectivity” gets 25.", "The hydroxylated Si₃N₄ slab isn't in its lowest form. The values here count from the slab as it was prepared, unless they say otherwise."], "binding": {"value": {"quantity": "adsorption energy, which is negative where it binds. With its sign turned it's the barrier to desorption, if none lies in the way of adsorption", "eV": {"r²SCAN+rVV10": -0.07, "HSE06-D3(BJ)": -0.09, "optB88-vdW": -0.1, "rev-vdW-DF2": -0.08, "ωB97M-V": -0.09}, "agreement": "The slab's 5 methods with dispersion agree on the sign, and span 0.03 eV, about a value near zero."}, "held_by": "no bond or hydrogen bond, going by distances", "shortest_distances_Å": {"its H to the face's H": 2.43}, "states": {"the surface alone": {"bonded_neighbours_Å": {"O134": "H137 0.97, Si86 1.64", "H137": "O134 0.97"}, "bader_charges_e": {"O134": -1.47, "H137": 0.61}, "gap_eV": {"r²SCAN+rVV10": 2.55, "HSE06-D3(BJ)": 3.56}, "band_edges_from_the_vacuum_eV": {"r²SCAN+rVV10": {"highest_filled": -4.06, "lowest_empty": -1.51}, "HSE06-D3(BJ)": {"highest_filled": -4.61, "lowest_empty": -1.04}}, "dipole_e_Å": -0.21}, "the free molecule": {"bonded_neighbours_Å": {"H172": "H173 0.74", "H173": "H172 0.74"}, "bader_charges_e": {"H172": 0.0, "H173": 0.0}, "homo_lumo_gap_eV": {"r²SCAN+rVV10": 10.91, "HSE06-D3(BJ)": 11.49}}, "the bound molecule": {"bonded_neighbours_Å": {"O134": "H137 0.97, Si86 1.64", "H137": "O134 0.97", "H172": "H173 0.74", "H173": "H172 0.74"}, "bader_charges_e": {"O134": -1.47, "H137": 0.61, "H172": 0.01, "H173": -0.01, "sum over the atoms from the gas": 0.0}, "gap_eV": {"r²SCAN+rVV10": 2.56, "HSE06-D3(BJ)": 3.57}, "dipole_e_Å": -0.21}}, "vibrations": {"method": "r²SCAN+rVV10, harmonic, with imaginary wavenumbers written as negative", "moving_atoms": "H2", "zero_point_energy_less_the_reactants_eV": 0.05, "wavenumbers_per_cm": [4387, 324, 218, 169, 99, 57]}, "positions_Å": "Si86 1.52 9.81 13.01; O134 2.03 8.98 14.33; H137 1.84 8.03 14.24; H172 2.31 6.39 16.29; H173 2.29 7.12 16.44"}, "reactions": [{"sort": "scission of its H–H bond across the fragment's bond to the face", "equation": "MoH(C₅H₅)₂* + H₂ → MoH₂(C₅H₅)₂* + H*, with that H on an atom that held the fragment, and then MoC₁₀H₁₂ leaves to the gas", "reacting_bonds": {"where_the_path's_search_began": "with its hydrogen going to an O atom bonded to one Mo and one Si", "bonds_to_form": ["H173–O141", "Mo150–H172"], "bonds_to_break": ["H172–H173"], "bonds_free_to_break_or_stay": ["Mo150–O141"]}, "outcome": "One saddle was found on the path. The by-product was then taken away and the rest relaxed by DFT, with no saddle for its leaving searched for.", "doubts": ["Some of these results are doubtful; see the notes after them."], "values": [{"quantity": "barrier, from the bound molecule to the highest saddle", "eV": {"r²SCAN+rVV10": 1.41, "HSE06-D3(BJ)": 1.4, "optB88-vdW": 1.38, "rev-vdW-DF2": 1.31, "ωB97M-V": 1.54}, "agreement": "The slab's 5 methods with dispersion span 0.23 eV, or 16% of r²SCAN+rVV10's value."}, {"quantity": "energy of the highest saddle, from the reactants apart", "eV": {"r²SCAN+rVV10": 1.34, "HSE06-D3(BJ)": 1.31, "optB88-vdW": 1.27, "rev-vdW-DF2": 1.23, "ωB97M-V": 1.45}, "agreement": "The slab's 5 methods with dispersion agree on the sign, and span 0.22 eV, or 16% of r²SCAN+rVV10's value."}, {"quantity": "reaction energy with all the products on the surface, from the reactants apart", "eV": {"r²SCAN+rVV10": -0.35, "HSE06-D3(BJ)": -0.49, "optB88-vdW": -0.21, "rev-vdW-DF2": -0.3, "ωB97M-V": -0.41}, "agreement": "The slab's 5 methods with dispersion agree on the sign, and span 0.28 eV, or 80% of r²SCAN+rVV10's value."}, {"quantity": "reaction energy with the by-product in the gas, from the reactants apart"}, {"quantity": "desorption energy of the by-product, which includes the surface's relaxation afterwards, with no barrier searched for"}], "notes": ["Where two minima follow each other on the path, the saddle between them wasn't located. They can differ in conformation or in bonding."], "states": [{"state": "the path's start", "is": "a minimum", "energy_eV": -0.06, "lengths_Å": {"H173–O141": 4.8, "Mo150–H172": 4.51, "H172–H173": 0.74, "Mo150–O141": 2.14}}, {"state": "intermediate 1", "is": "a minimum", "energy_eV": -0.07, "lengths_Å": {"H173–O141": 5.19, "Mo150–H172": 5.4, "H172–H173": 0.74, "Mo150–O141": 2.14}, "bonded_neighbours_Å": {"O141": "Si90 1.59, Mo150 2.14", "Mo150": "H171 1.67, O141 2.14, 10 C at 2.23 to 2.40", "H172": "H173 0.74", "H173": "H172 0.74"}, "bader_charges_e": {"O141": -1.53, "Mo150": 1.55, "H172": 0.01, "H173": -0.01, "sum over the atoms from the gas": 0.0}, "gap_eV": {"r²SCAN+rVV10": 2.56, "HSE06-D3(BJ)": 3.57}, "dipole_e_Å": -0.21}, {"state": "the saddle", "is": "a saddle", "energy_eV": 1.34, "lengths_Å": {"H173–O141": 1.84, "Mo150–H172": 2.29, "H172–H173": 0.78, "Mo150–O141": 2.83}, "angles_deg": {"H172–H173–O141": 159, "Mo150–O141–H173": 56, "H173–H172–Mo150": 86, "O141–Mo150–H172": 59}, "imaginary_wavenumber_per_cm": 475, "bonded_neighbours_Å": {"O141": "Si90 1.58", "Mo150": "H171 1.66, 10 C at 2.22 to 2.35", "H172": "H173 0.78", "H173": "H172 0.78"}, "bader_charges_e": {"O141": -1.56, "Mo150": 1.47, "H172": -0.11, "H173": 0.1, "sum over the atoms from the gas": -0.01}, "gap_eV": {"r²SCAN+rVV10": 1.67, "HSE06-D3(BJ)": 2.69}, "dipole_e_Å": 0.28}, {"state": "the path's end", "is": "a minimum", "energy_eV": -0.35, "lengths_Å": {"H173–O141": 0.98, "Mo150–H172": 1.69, "H172–H173": 1.79, "Mo150–O141": 3.63}, "bonded_neighbours_Å": {"O141": "H173 0.98, Si90 1.63", "Mo150": "H172 1.69, H171 1.69, 10 C at 2.24 to 2.35", "H172": "Mo150 1.69", "H173": "O141 0.98"}, "bader_charges_e": {"O141": -1.5, "Mo150": 1.36, "H172": -0.3, "H173": 0.62, "sum over the atoms from the gas": 0.32}, "gap_eV": {"r²SCAN+rVV10": 3.25, "HSE06-D3(BJ)": 3.53}, "dipole_e_Å": -0.41}, {"state": "the product without its by-product", "bonded_neighbours_Å": {"O141": "H173 0.96, Si90 1.65", "H173": "O141 0.96"}, "bader_charges_e": {"O141": -1.44, "H173": 0.6}, "gap_eV": {"r²SCAN+rVV10": 4.68, "HSE06-D3(BJ)": 5.07}, "dipole_e_Å": -0.97}], "vibrations_at_its_top": {"method": "r²SCAN+rVV10, harmonic, with imaginary wavenumbers written as negative", "moving_atoms": "H6O", "zero_point_energy_less_the_reactants_eV": 0.1, "wavenumbers_per_cm": [3799, 3113, 3112, 3102, 3100, 1144, 1143, 1108, 1107, 897, 859, 846, 813, 759, 745, 707, 532, 360, 342, 263, -455]}, "positions_Å": {"the saddle": "Si90 -2.66 7.87 13.07; O141 -2.18 8.77 14.29; Mo150 -2.61 9.19 17.06; H172 -0.82 7.97 16.32; H173 -1.10 8.10 15.61", "the product without its by-product": "Si90 -2.70 7.82 13.00; O141 -2.22 8.72 14.30; H173 -2.66 8.48 15.12"}, "notes_on_the_results": {"doubts": ["Its by-product was taken away and the rest relaxed. A short scan of any bond that held it met nothing harder than the reaction itself, but no saddle was searched for, so the rate is an upper limit."]}}, {"sort": "transfer of its hydrogen to the fragment's C₅H₅", "equation": "MoH(C₅H₅)₂* + H₂ → MoH₂(C₅H₅)* + CpH", "reacting_bonds": {"where_the_path's_search_began": "at the grafted Mo, with the molecule's hydrogen going straight to the C₅H₅", "bonds_to_form": ["H173–C151", "Mo150–H172"], "bonds_to_break": ["H172–H173"], "bonds_free_to_break_or_stay": ["Mo150–C151", "Mo150–C152", "Mo150–C153", "Mo150–C154", "Mo150–C155"]}, "outcome": "Two saddles were found on the path.", "values": [{"quantity": "barrier, from the bound molecule to the highest saddle", "eV": {"r²SCAN+rVV10": 2.13, "HSE06-D3(BJ)": 2.28, "optB88-vdW": 2.07, "rev-vdW-DF2": 2.04, "ωB97M-V": 2.68}, "agreement": "The slab's 5 methods with dispersion span 0.64 eV, or 30% of r²SCAN+rVV10's value."}, {"quantity": "energy of the highest saddle, from the reactants apart", "eV": {"r²SCAN+rVV10": 2.06, "HSE06-D3(BJ)": 2.19, "optB88-vdW": 1.97, "rev-vdW-DF2": 1.97, "ωB97M-V": 2.6}, "agreement": "The slab's 5 methods with dispersion agree on the sign, and span 0.63 eV, or 31% of r²SCAN+rVV10's value."}, {"quantity": "energy of the path's last minimum, from the reactants apart. It lies near or above the products apart, and no barrier between the two is known", "eV": {"r²SCAN+rVV10": 2.05, "HSE06-D3(BJ)": 2.19, "optB88-vdW": 1.93, "rev-vdW-DF2": 1.95, "ωB97M-V": 2.59}, "agreement": "The slab's 5 methods with dispersion agree on the sign, and span 0.66 eV, or 32% of r²SCAN+rVV10's value."}, {"quantity": "reaction energy with the by-product in the gas, from the reactants apart"}], "states": [{"state": "saddle 2", "is": "a saddle", "energy_eV": 2.06, "lengths_Å": {"H173–C151": 1.37, "Mo150–H172": 1.69, "H172–H173": 1.72, "Mo150–C151": 2.22, "Mo150–C152": 2.24, "Mo150–C153": 2.35, "Mo150–C154": 2.34, "Mo150–C155": 2.24}, "angles_deg": {"H172–H173–C151": 120, "Mo150–C151–H173": 54, "H173–H172–Mo150": 64, "C151–Mo150–H172": 85, "C152–Mo150–H172": 123, "C153–Mo150–H172": 136, "C154–Mo150–H172": 106, "C155–Mo150–H172": 76}, "imaginary_wavenumber_per_cm": 475, "bonded_neighbours_Å": {"Mo150": "H172 1.69, H171 1.72, H173 1.79, O141 2.03, C151 2.22, C155 2.24, C152 2.24, C165 2.28, C154 2.34, C153 2.35, C161 2.44", "C151": "H156 1.09, H173 1.37, C152 1.47, C155 1.47, Mo150 2.22", "C152": "H157 1.08, C153 1.41, C151 1.47, Mo150 2.24", "C153": "H158 1.08, C154 1.41, C152 1.41, Mo150 2.35", "C154": "H159 1.08, C153 1.41, C155 1.42, Mo150 2.34", "C155": "H160 1.08, C154 1.42, C151 1.47, Mo150 2.24", "H172": "Mo150 1.69", "H173": "C151 1.37, Mo150 1.79"}, "bader_charges_e": {"Mo150": 1.7, "C151": -0.1, "C152": -0.15, "C153": -0.08, "C154": -0.1, "C155": -0.14, "H172": -0.25, "H173": -0.03}, "gap_eV": {"r²SCAN+rVV10": 2.06, "HSE06-D3(BJ)": 2.86}, "dipole_e_Å": -0.39, "other_bonds_since_the_reactants": "Mo150–C162, Mo150–C163 and Mo150–C164 parted"}, {"state": "the path's end", "is": "a minimum", "energy_eV": 2.05, "lengths_Å": {"H173–C151": 1.22, "Mo150–H172": 1.69, "H172–H173": 1.96, "Mo150–C151": 2.25, "Mo150–C152": 2.23, "Mo150–C153": 2.36, "Mo150–C154": 2.34, "Mo150–C155": 2.22}, "bonded_neighbours_Å": {"Mo150": "H172 1.69, H171 1.71, H173 1.94, O141 2.02, C155 2.22, C152 2.23, C151 2.25, C165 2.29, C154 2.34, C153 2.36, C161 2.43", "C151": "H156 1.09, H173 1.22, C152 1.49, C155 1.49, Mo150 2.25", "C152": "H157 1.08, C153 1.41, C151 1.49, Mo150 2.23", "C153": "H158 1.08, C154 1.41, C152 1.41, Mo150 2.36", "C154": "H159 1.08, C153 1.41, C155 1.42, Mo150 2.34", "C155": "H160 1.08, C154 1.42, C151 1.49, Mo150 2.22", "H172": "Mo150 1.69", "H173": "C151 1.22, Mo150 1.94"}, "bader_charges_e": {"Mo150": 1.7, "C151": -0.08, "C152": -0.17, "C153": -0.08, "C154": -0.1, "C155": -0.16, "H172": -0.28, "H173": -0.01}, "gap_eV": {"r²SCAN+rVV10": 1.92, "HSE06-D3(BJ)": 2.73}, "dipole_e_Å": -0.43, "other_bonds_since_the_reactants": "Mo150–H173 formed, and Mo150–C162, Mo150–C163 and Mo150–C164 parted"}, {"state": "the surface after the step", "is": "a minimum", "lengths_Å": {"Mo150–H172": 1.68}, "bonded_neighbours_Å": {"Mo150": "H171 1.66, H172 1.68, O141 1.88, C164 2.17, C165 2.23, C163 2.23, C162 2.36, C161 2.37", "H172": "Mo150 1.68"}, "bader_charges_e": {"Mo150": 1.51, "H172": -0.31}, "gap_eV": {"r²SCAN+rVV10": 2.2, "HSE06-D3(BJ)": 3.35}, "band_edges_from_the_vacuum_eV": {"r²SCAN+rVV10": {"highest_filled": -4.75, "lowest_empty": -2.55}, "HSE06-D3(BJ)": {"highest_filled": -5.4, "lowest_empty": -2.05}}, "dipole_e_Å": -0.68}]}], "rates": {"about": "Rates are by transition-state theory, from each named method's energies on r²SCAN+rVV10's structures, with a value for each temperature. The spread is the range of the methods' logarithms. rev-vdW-DF2 and optB88-vdW are close kin, so their agreement shows little. Gases are ideal, with their translation, rigid rotation, symmetry number and spin. Calculated vibrations are r²SCAN+rVV10's harmonic ones, of the whole molecule and of the surface's light atoms that it engages. A small imaginary one counts as real, and any under 50 cm⁻¹ is raised to that. Estimated vibrations come from a rule of ours, which turns a gas's rigid motions into soft vibrations and is fitted to calculated ones, so their prefactors are only typical ones. On 919 calculated states, most of them outside that fit, it misses the free energy's thermal part by 12% on average (about 13-fold in a rate at 280 °C), and by far more with bulky ligands, so it's shifted to match a like calculated state where there is one. Where H₂ meets a precursor's fragment, the estimate for a top or an added product is instead the median of the like calculated ones, which misses those by 7% on average. Every site is taken to cover 0.2 nm², to match the calculated one, to ignore its neighbours and to trap each molecule that strikes it while it's empty. Desorption follows from that by detailed balance. “At once” marks a constant over kT/h, about 10¹³ s⁻¹, where this theory fails and no spread is given. A reaction's rate is how fast an unreacted site is converted for good, if that were its only reaction. A product can fall back until its by-product leaves, or until a further step uses it up, which is assumed to take a second. Only the time that a site spends unreacted is counted, so a rate can exceed that step's. The rate includes the wait for a molecule, so it can't exceed the collisions, and methods that all reach that limit may still differ on the barrier. Tunnelling, other conformers and a weakly bound molecule's free gliding are left out, so the spread isn't the whole error. These are single steps on an ideal face, and not rates of growth.", "celsius": [150, 250, 350, 450], "gas_pressure_Pa": 10, "log10_collisions_with_a_site_per_second": [5.3, 5.2, 5.2, 5.1], "the_whole_molecule": {"vibrations": "calculated", "entropy_of_adsorption_J_per_mol_K_at_250_C_and_1_bar": -67, "desorption": {"log10_prefactor_per_second_at_250_C": 12.5, "arrhenius_activation_energy_eV_at_250_C": {"optB88-vdW": 0.01}, "log10_rate_constant_per_second": {"r²SCAN+rVV10": [12.7, 12.7, 12.7, 12.6], "rev-vdW-DF2": [12.7, 12.6, 12.6, 12.6], "optB88-vdW": [12.4, 12.4, 12.4, 12.4], "HSE06-D3(BJ)": [12.5, 12.5, 12.5, 12.5], "ωB97M-V": [12.5, 12.5, 12.5, 12.5], "spread": [0.3, 0.3, 0.3, 0.2]}}, "log10_share_of_sites_taken_if_it_did_not_react": {"r²SCAN+rVV10": [-7.5, -7.5, -7.5, -7.5], "rev-vdW-DF2": [-7.4, -7.4, -7.4, -7.4], "optB88-vdW": [-7.1, -7.2, -7.2, -7.2], "HSE06-D3(BJ)": [-7.2, -7.3, -7.3, -7.3], "ωB97M-V": [-7.3, -7.3, -7.3, -7.3], "spread": [0.4, 0.3, 0.3, 0.3]}}, "reactions": [{"equation": "MoH(C₅H₅)₂* + H₂ → MoH₂(C₅H₅)₂* + H*, with that H on an atom that held the fragment, and then MoC₁₀H₁₂ leaves to the gas", "vibrations": "calculated", "over_its_transition_state_from_the_bound_molecule": {"log10_prefactor_per_second_at_250_C": 10.5, "arrhenius_activation_energy_eV_at_250_C": {"r²SCAN+rVV10": 1.41, "rev-vdW-DF2": 1.3, "optB88-vdW": 1.37, "HSE06-D3(BJ)": 1.39, "ωB97M-V": 1.53}, "log10_rate_constant_per_second": {"r²SCAN+rVV10": [-6.3, -3.1, -0.9, 0.7], "rev-vdW-DF2": [-5.1, -2.1, -0.1, 1.4], "optB88-vdW": [-5.9, -2.7, -0.6, 0.9], "HSE06-D3(BJ)": [-6.1, -2.9, -0.8, 0.8], "ωB97M-V": [-7.8, -4.3, -1.9, -0.2], "spread": [2.7, 2.2, 1.8, 1.6]}}, "log10_reverse_rate_constant_per_second": {"r²SCAN+rVV10": [-5.8, -2.1, 0.5, 2.3], "rev-vdW-DF2": [-3.9, -0.5, 1.8, 3.4], "optB88-vdW": [-3.3, -0.1, 2.1, 3.7], "HSE06-D3(BJ)": [-7.0, -3.1, -0.4, 1.5], "ωB97M-V": [-7.7, -3.6, -0.8, 1.2], "spread": [4.4, 3.5, 2.9, 2.5]}, "desorption_of_its_by_product": {"log10_prefactor_per_second_at_250_C": 18.3, "arrhenius_activation_energy_eV_at_250_C": {"r²SCAN+rVV10": 0.8, "rev-vdW-DF2": 0.71, "optB88-vdW": 0.9, "HSE06-D3(BJ)": 0.89, "ωB97M-V": 0.88}, "log10_rate_constant_per_second": {"r²SCAN+rVV10": [8.7, 10.6, 11.8, 12.7], "rev-vdW-DF2": [9.9, 11.5, 12.6, "at once"], "optB88-vdW": [7.6, 9.7, 11.1, 12.0], "HSE06-D3(BJ)": [7.7, 9.8, 11.1, 12.1], "ωB97M-V": [7.9, 9.9, 11.2, 12.2], "spread": [2.3, 1.8, 1.5, null]}}, "log10_chance_that_a_colliding_molecule_reacts_before_it_leaves": {"r²SCAN+rVV10": [-19.0, -15.8, -13.6, -11.9], "rev-vdW-DF2": [-17.7, -14.7, -12.7, -11.2], "optB88-vdW": [-18.2, -15.1, -13.0, -11.5], "HSE06-D3(BJ)": [-18.6, -15.5, -13.3, -11.7], "ωB97M-V": [-20.3, -16.8, -14.4, -12.7], "spread": [2.6, 2.1, 1.7, 1.5]}, "log10_rate_per_site_per_second_if_it_were_the_only_reaction": {"r²SCAN+rVV10": [-13.8, -10.6, -8.4, -6.8], "rev-vdW-DF2": [-12.5, -9.5, -7.5, -6.0], "optB88-vdW": [-13.0, -9.9, -7.8, -6.3], "HSE06-D3(BJ)": [-13.4, -10.3, -8.1, -6.6], "ωB97M-V": [-15.0, -11.6, -9.2, -7.5], "spread": [2.5, 2.1, 1.7, 1.5]}}, {"equation": "MoH(C₅H₅)₂* + H₂ → MoH₂(C₅H₅)* + CpH", "vibrations": "calculated and estimated", "over_its_transition_state_from_the_bound_molecule": {"log10_prefactor_per_second_at_250_C": 10.0, "log10_rate_constant_per_second": {"r²SCAN+rVV10": [-15.0, -10.2, -7.0, -4.6], "rev-vdW-DF2": [-14.0, -9.4, -6.3, -4.0], "optB88-vdW": [-14.3, -9.6, -6.5, -4.2], "HSE06-D3(BJ)": [-16.8, -11.6, -8.2, -5.7], "ωB97M-V": [-21.6, -15.6, -11.5, -8.5], "spread": [7.6, 6.2, 5.2, 4.5]}}, "log10_rate_per_site_per_second_if_it_were_the_only_reaction": {"r²SCAN+rVV10": [-22.5, -17.7, -14.4, -12.1], "rev-vdW-DF2": [-21.4, -16.8, -13.7, -11.4], "optB88-vdW": [-21.4, -16.8, -13.7, -11.4], "HSE06-D3(BJ)": [-24.0, -18.9, -15.5, -13.0], "ωB97M-V": [-28.9, -22.9, -18.8, -15.8], "spread": [7.5, 6.1, 5.1, 4.4]}}]}, "notes_on_the_results": {"doubts": ["The crystal's own narrow channels run straight through the slab, to its held back. Its lowest empty level lies at its back.", "The fragment is taken as given. By r²SCAN+rVV10 at 250 °C and 10 Pa it forms at 10^-8.7 s⁻¹ for each site."]}, "run_times": ["r²SCAN+rVV10 relaxation, with the learned potential PET-MAD choosing the steps, 10 runs (150 to 173 atoms): 69 to 601 s each on 16 vCPUs (AMD EPYC, Intel Xeon).", "r²SCAN+rVV10 single point, with a search for lower electronic states, 19 runs (150 to 173 atoms): 113 to 581 s each on 16 vCPUs (AMD EPYC, Intel Xeon).", "r²SCAN+rVV10 relaxation of a molecule in the DFT code, with the learned potential PET-MAD choosing the steps, 3 runs (2 to 23 atoms): 13 to 284 s each on 8 vCPUs (AMD EPYC, Intel Xeon).", "r²SCAN+rVV10 single point of a molecule in the DFT code, with a search for lower electronic states, 3 runs (2 to 23 atoms): 18 to 245 s each on 8 vCPUs (AMD EPYC, Intel Xeon).", "search for the step's paths with the learned potential PET-MAD and D3(BJ), 2 runs (173 atoms): 2,092 to 5,931 s each on 16 vCPUs (AMD EPYC, Intel Xeon).", "first guesses at the step's saddles with the learned potential PET-MAD and D3(BJ), 2 runs (173 atoms): 639 to 740 s each on 16 vCPUs (AMD EPYC).", "searches for saddles and their ends with a learned potential, and not DFT, 6 runs (173 atoms): 15 to 736 s each on one shared H100.", "turning groups about their bonds, with no energies, 2 runs: 3 to 4 s each on 4 vCPUs (AMD EPYC).", "checks of the proposed structures with the learned potential PET-MAD and D3(BJ), 2 runs (173 atoms): 428 to 1,169 s each on 8 vCPUs (AMD EPYC).", "r²SCAN+rVV10 search for saddles and their ends in the DFT code, with the learned potential PET-MAD choosing the steps, 2 runs (173 atoms): 3,393 to 3,839 s each on 32 vCPUs (AMD EPYC, Intel Xeon).", "anneals by molecular dynamics, and relaxations with a learned potential, and not DFT, 2 runs (162 to 173 atoms): 69 to 83 s each on one shared H100.", "rev-vdW-DF2 single point of a molecule in the DFT code, with a search for lower electronic states, 3 runs (2 to 23 atoms): 10 to 56 s each on 8 vCPUs (AMD EPYC, Intel Xeon).", "optB88-vdW single point of a molecule in the DFT code, with a search for lower electronic states, 3 runs (2 to 23 atoms): 10 to 148 s each on 8 vCPUs (AMD EPYC, Intel Xeon).", "HSE06-D3(BJ) single point of a molecule in the DFT code, with a search for lower electronic states, 2 runs (2 to 11 atoms): 9 to 53 s each on 8 vCPUs (AMD EPYC, Intel Xeon).", "ωB97M-V single point of a molecule in the DFT code, with a search for lower electronic states, 2 runs (2 to 11 atoms): 25 to 136 s each on 8 vCPUs (AMD EPYC, Intel Xeon).", "rev-vdW-DF2 single point, with a search for lower electronic states, 2 runs (150 to 171 atoms): 135 to 151 s each on 16 vCPUs (Intel Xeon).", "optB88-vdW single point, with a search for lower electronic states, 2 runs (150 to 171 atoms): 117 to 137 s each on 16 vCPUs (Intel Xeon).", "HSE06-D3(BJ) single point, with a search for lower electronic states, 2 runs (150 to 171 atoms): 397 to 456 s each on 16 vCPUs (Intel Xeon).", "ωB97M-V single point, with a search for lower electronic states, 2 runs (150 to 171 atoms): 983 to 1,005 s each on 16 vCPUs (AMD EPYC, Intel Xeon).", "rev-vdW-DF2 single points on 3 structures in the DFT code, with a search for lower electronic states (173 atoms): 255 s on 16 vCPUs (AMD EPYC).", "optB88-vdW single points on 3 structures in the DFT code, with a search for lower electronic states (173 atoms): 413 s on 16 vCPUs (Intel Xeon).", "HSE06-D3(BJ) single points on 3 structures in the DFT code, with a search for lower electronic states (173 atoms): 1,892 s on 16 vCPUs (Intel Xeon).", "ωB97M-V single points on 3 structures in the DFT code, with a search for lower electronic states (173 atoms): 13,846 s on 16 vCPUs (Intel Xeon).", "rev-vdW-DF2 single points on 5 structures in the DFT code, with a search for lower electronic states (173 atoms): 623 s on 16 vCPUs (Intel Xeon).", "optB88-vdW single points on 5 structures in the DFT code, with a search for lower electronic states (173 atoms): 580 s on 16 vCPUs (Intel Xeon).", "HSE06-D3(BJ) single points on 5 structures in the DFT code, with a search for lower electronic states (173 atoms): 2,591 s on 16 vCPUs (Intel Xeon).", "ωB97M-V single points on 5 structures in the DFT code, with a search for lower electronic states (173 atoms): 15,591 s on 16 vCPUs (Intel Xeon).", "r²SCAN+rVV10 force constants by finite differences in the DFT code, 8 runs (150 to 173 atoms): 212 to 1,425 s each on 16 vCPUs (AMD EPYC, Intel Xeon).", "r²SCAN+rVV10 force constants by finite differences in the DFT code, 2 runs (2 to 23 atoms): 25 to 1,668 s each on 8 vCPUs (AMD EPYC, Intel Xeon).", "HSE06-D3(BJ) single point of a molecule in the DFT code, with a search for lower electronic states (23 atoms): 88 s on 16 vCPUs (Intel Xeon).", "ωB97M-V single point of a molecule in the DFT code, with a search for lower electronic states (23 atoms): 110 s on 16 vCPUs (AMD EPYC)."]}